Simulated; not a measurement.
{"formula": "CdBeTe2", "space_group": "Pmn2_1", "property": "spin–orbit splittings at the band edges", "method": {"name": "r²SCAN with spin–orbit coupling", "program": "dft", "known_error": "In our tests on 11 semiconductors with no atom heavier than tellurium, r²SCAN's split-off energies were typically 5% under the measured ones (in Carrier and Wei, arXiv:cond-mat/0403409), while its gaps are usually too narrow, and its spin splittings have had only one test against measurement (Sakano et al., arXiv:1205.3005)."}, "notes": ["The bands, and so the gap, were made self-consistent with spin–orbit coupling, with no atom moved.", "Coordinates of k are in the reciprocal axes of the conventional cell.", "The remaining notes are on the crystal's structure and ground state.", "The gap in r²SCAN+rVV10 is typically 20 to 30% too narrow, by our tests.", "With spin–orbit coupling a gap in r²SCAN+rVV10 is usually too narrow, so it needn't be nearer the real one than the gap without."], "values": {"r²SCAN_gap_without_the_coupling_eV": 1.93, "r²SCAN_gap_with_the_coupling_eV": 1.74, "valence_top_at": "near k = (0.01, 0, 0)", "conduction_bottom_at": "near k = (0.01, 0, 0)", "valence_spin_splitting_meV": 11, "valence_spin_splitting_coefficient_α_eV_Å": 0.54, "conduction_spin_splitting_meV": 0, "conduction_spin_splitting_coefficient_α_eV_Å": 0.18}, "structure": {"cell": {"a": 4.235, "b": 8.678, "c": 6.062}, "sites": [["Cd", "2a", 0, 0.1442, 0], ["Be", "2a", 0, 0.6098, -0.0005], ["Te", "2a", 0, 0.4031, 0.277], ["Te", "2a", 0, 0.8522, 0.2005]], "relaxed_in": "r²SCAN+rVV10", "starting_structure": "a calculated one from the Alexandria database"}, "ground_state": {"method": "r²SCAN+rVV10", "program": "dft", "energy_above_hull_meV_per_atom": 39, "magnetic_order": "none"}, "notes_on_the_results": {"notes": ["Without the coupling, neither edge is a threefold level that lies clear of the other bands, so no split-off energy is given.", "Spins at the valence edge: the band's two branches lie 11 meV apart. The edge lies 0.011 Å⁻¹ from Γ, where time reversal makes them meet, and 2.7 meV higher than the band there. Near Γ they part by 2αk, with a linear coefficient α of 0.54 eV Å along [1 0 0], 0.09 along [0 1 0], and next to nothing at right angles to both. The spins keep mostly to one axis, along [0 1 0]. Their component along it makes up 98% of their squared length, with each direction of k weighted by its splitting squared. Rashba's pattern makes up 63% of the spins' squared length, with the same weights.", "Spins at the conduction edge: the band's two branches lie within 1 meV of each other. Near Γ they part by 2αk, with a linear coefficient α of 0.18 eV Å along [0 1 0] and next to nothing across it. The spins keep mostly to one axis, along [1 0 0]. Their component along it makes up 97% of their squared length, with each direction of k weighted by its splitting squared. Rashba's pattern makes up 32% of the spins' squared length, with the same weights.", "The remaining notes are on the crystal's structure and ground state.", "Another structure of this formula, one built by analogy in space group I-42d, lies 21 meV per atom below the crystal."]}, "run_times": {"this_property": ["r²SCAN single point, 2 runs (8 atoms): 10 s (54 k-points) and 16 s (180 k-points) on 4 vCPUs (AMD EPYC).", "r²SCAN single point with band energies, 2 runs (8 atoms, 54 k-points): 11 s (bands at 8 k-points) and 23 s (bands at 71 k-points) on 4 vCPUs (AMD EPYC).", "r²SCAN+SOC single point with band energies (8 atoms, 54 k-points, with a search for the band edges over many further k-points): 33 s on 16 vCPUs (AMD EPYC).", "Together these used 13 vCPU-minutes."]}}